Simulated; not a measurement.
{"film": "amorphous In–Zn oxide (In:Zn = 2:1)", "defect": "one added H", "method": "Plane-wave PAW DFT in VASP 6.6.1, with the potentials In_d, Ga_d_GW, Zn, O and H, at 450 eV, in a periodic amorphous cell of about 72 metal atoms, made self-consistent at the one k-point (¼, ¼, ¼). Each run begins with a rough one in PBEsol, which in a charged cell gives a BRMIX warning, as it starts from neutral atoms. Every run is a single point at a structure that r²SCAN relaxed in our DFT code, in a cell that a learned potential had quenched. A defect's structure is a minimum from a search about one site. It needn't be the lowest there, nor its charge the stable one. The cell has one defect for about 100 O, and a uniform background cancels any charge. Its O are matched to the perfect film's by the least movement, which also names any vacant site, and a distance from the defect is from the nearest of that site and its H. r²SCAN and LAK are meta-GGAs, and HSE06 is a screened hybrid. A shift is a core electron's binding energy, as XPS sees it, less its element's mean in the perfect cell. An initial-state shift has no hole, and is that of the depth of r²SCAN's 1s level, for the metals too. A shift with the hole comes from the cost in total energy of taking an electron from one atom's O 1s, In 3d, Ga 2p or Zn 2p shell and out of the cell, while the valence electrons relax, without spin, and the atoms and the other core electrons are held. That cost less the 1s level's depth is set against its mean over eight O, or two atoms of that metal, drawn at random from the perfect cell, and the difference is added to the initial-state shift. A defect's cell is aligned with the perfect one on the levels of the half of the atoms that lie furthest from the defect. The atoms described are any hydroxyl's O, the nearest metal to any H on metal and, where electrons are trapped, the nearby metal or pair of metals whose spheres gain most s electrons in r²SCAN. Beside an H, those must also match the metals that hold the electrons in our DFT code. If that leaves no O or no metal, the most changed one is added, which is that within 4 Å whose 1s level the defect moves most, up or down. In, Ga and Zn count as bonded to O within 2.65, 2.35 and 2.5 Å, and to H within 2.45, 2.2 and 2.25, and H to O within 1.3.", "film's_making": "The film is modelled by 8 cubic, periodic and stoichiometric cells of 168 atoms, with no surface and no hydrogen of their own. A learned potential cooled each from a melt, at 30 K/ps from 1,900 to 700 K, at no pressure. Most compositions were cooled more slowly, but those like this one then tend to crystallise. r²SCAN relaxed the cells to zero pressure, though a cube keeps a shear stress of about 1 GPa, and aged them: it put a vacancy (neutral, and +2) or a proton at each O, or a hydride beside each metal atom, relaxed, undid that and relaxed again, and kept any form that was over 0.04 eV lower with no O–O or metal–metal bond. A wider search can still find lower ones. A sputtered or ALD film isn't made so, and its structure may differ.", "known_errors": "An initial-state shift can have the wrong sign beside a defect: in our first 450 or so defects, r²SCAN's hole added 0.4 to 1.0 eV at a hydroxyl, and took 0.3 to 1.0 eV from a metal with trapped electrons, 0.2 ± 0.1 from a hydride's metal and 0.1 ± 0.2 from an O beside a vacancy. Beside a charged defect that was alone, with no free carriers, the shifts would be roughly 0.2 eV higher for each positive charge and lower for each negative one, which can be 100% of them, and that isn't added. The few drawn atoms leave the zero of the shifts with a hole unsure by about 0.04 eV, or 8% of a shift of 0.5 eV. In five defects' cells, a cutoff of 600 eV or four k-points moved r²SCAN's shifts by at most 0.01 eV, or 2% of their mean size. Between gases, such shifts were within about 5% of those of PySCF with all electrons, though each metal had only two or three gases. No larger cell was tried, and no second code has repeated a film.", "lab_check": "Against hydroxyls' measured O 1s shifts in eight crystalline hydroxides and oxyhydroxides, r²SCAN's were 14% (0.16 eV) off on average, mostly too small, which passes our bar of 25%. LAK's and HSE06's were 12% off. In amorphous InGaZnO₄, ZnGa₂O₄ and ZnAl₂O₄, seven separations of O 1s from a metal's line, less the same in that metal's own oxide, were 92% (0.23 eV) off in r²SCAN, which misses that bar, though the sources themselves scatter by 0.1 to 0.3 eV. The shifts of metal–metal bonds in GaSe and InSe had the right sign and were 33% too small, but are too few for a test. No shift at a vacancy or a hydride was checked.", "series": "XPS shifts: added H atoms in amorphous In–Zn oxide (In:Zn = 2:1)", "cell": {"name": "cell 5, site 96", "atoms_with_no_defect": "In48 Zn24 O96", "side_Å": 12.98, "film's_density_g/cm³": 6.48}, "charge": "+1", "hydrogen_is": "a hydroxyl", "atoms_within_4_Å_of_the_defect_or_described_below,_by_their_numbers_in_this_cell,_xyz_in_Å": "H 168: 0.00 0.00 0.00; O 100: 0.29 -0.43 0.85; O 82: -0.64 1.06 -1.18; O 96: -1.58 -1.75 -0.59; Zn 58: -1.17 2.16 0.33; In 33: 1.68 0.92 1.69; In 24: -1.81 -0.97 1.54; Zn 49: 1.10 1.40 -1.98; O 163: 2.05 1.89 -0.22; In 32: -1.88 -0.30 -2.12; O 161: -2.12 1.11 1.67; In 43: 0.35 -2.94 -0.12; O 106: 1.60 -2.35 -1.79; O 111: -0.78 -2.96 1.70; O 90: 0.21 3.23 1.57; O 74: 3.48 0.02 1.23; O 108: 1.91 -2.87 1.41; O 120: 1.38 -0.33 3.48; In 39: 0.75 -2.32 3.03; Zn 70: 2.66 -0.99 -2.77; O 166: 1.63 0.41 -3.60", "atoms": [{"line": "O 1s of atom 100", "is": "a hydroxyl's O", "neighbours_(and_how_many_O_each_metal_has)": "In at 2.11 Å (5 O), In at 2.28 Å (6 O); H at 0.994 Å", "from_the_defect_Å": 0.99, "in_the_perfect_film": "In at 2.07 Å (5 O), In at 2.19 Å (6 O), In at 2.29 Å (6 O), In at 2.40 Å (6 O)", "moved_from_there_Å": 0.46, "initial-state_shift_in_r²SCAN_eV": 0.49, "of_which_the_change_from_the_perfect_film_eV": 1.07, "shift_with_the_hole_eV": {"r²SCAN": 1.17, "LAK": 1.33, "HSE06": 1.18}}, {"line": "In 3d of atom 24", "is": "the most changed metal within 4 Å", "neighbours": "O at 2.11, 2.13, 2.21, 2.25, 2.28 and 2.28 Å; nearest metal In at 3.26 Å", "from_the_defect_Å": 2.57, "in_the_perfect_film": "O at 2.10, 2.15, 2.19, 2.23, 2.26 and 2.31 Å; nearest metal In at 3.16 Å", "moved_from_there_Å": 0.12, "initial-state_shift_in_r²SCAN_eV": -0.09, "of_which_the_change_from_the_perfect_film_eV": 0.3, "shift_with_the_hole_eV": {"r²SCAN": -0.02, "LAK": -0.03, "HSE06": -0.06}}], "other_atoms_within_4_Å": {"columns": "the atom (and its neighbours), its distance from the defect in Å, its initial-state shift in r²SCAN, and the change in that from the perfect film, in eV", "rows": ["O 82 (InZn2) 1.71 0.07 0.34", "O 96 (In4) 2.43 -0.44 0.06", "Zn 58 (4 O) 2.48 0.06 0.12", "In 33 (5 O) 2.55 0.10 0.07", "Zn 49 (4 O) 2.66 0.01 0.21", "O 163 (In3Zn) 2.80 0.19 -0.02", "In 32 (5 O) 2.85 0.14 0.12", "O 161 (InZn2) 2.92 -0.30 0.06", "In 43 (5 O, was 6 O) 2.96 0.31 0.12", "O 106 (In3Zn) 3.36 0.41 0.03", "O 111 (In4) 3.50 0.07 0.35", "O 90 (In3Zn) 3.60 0.10 0.09", "O 74 (In3Zn) 3.70 -0.03 -0.01", "O 108 (In2Zn, was In3Zn) 3.73 -0.30 -0.13", "O 120 (In3Zn) 3.76 0.60 0.23", "In 39 (5 O, was 6 O) 3.89 0.12 0.21", "Zn 70 (4 O) 3.97 -0.17 0.05", "O 166 (In2Zn2) 3.97 0.32 0.09"]}, "initial-state_shifts_in_r²SCAN_of_the_cell's_95_O_other_than_a_hydroxyl's": {"mean_change_from_the_perfect_film_of_the_11_within_4_Å_eV": 0.1, "greatest_eV": {"here": 0.74, "at_the_same_sites_in_the_perfect_film": 0.73}, "number_over_+0.8_eV": {"here": 0, "at_the_same_sites_in_the_perfect_film": 0}}, "rough_addition_to_the_shifts_beside_the_defect_if_it_were_alone,_with_no_background_or_free_carriers,_as_a_point_charge_in_the_film's_calculated_static_permittivity_eV": 0.18, "mean_seconds_for_one_hole_on_16_vCPUs,_with_the_last_two_starting_from_r²SCAN's_orbitals": {"the start in PBEsol": 199, "r²SCAN": 520, "LAK": 524, "HSE06": 2147}, "run_times": ["r²SCAN ground state, with core levels and field gradients, in VASP, 2 runs (168 to 169 atoms): 613 to 785 s each on 16 vCPUs (AMD EPYC, Intel Xeon).", "single points with a core hole in r²SCAN, then LAK, then HSE06, in VASP, 2 runs (169 atoms): 3,126 to 3,656 s each on 16 vCPUs (AMD EPYC, Intel Xeon).", "LAK ground state, with core levels and field gradients, in VASP (169 atoms): 929 s on 16 vCPUs (AMD EPYC).", "HSE06 ground state, with core levels and field gradients, in VASP (169 atoms): 2,205 s on 16 vCPUs (Intel Xeon)."]}